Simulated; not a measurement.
{"formula": "CrSn(BO3)2", "space_group": "P-1", "property": "effective masses", "method": {"name": "r²SCAN+U without spin–orbit coupling or phonons, as the bare bands' conductivity masses, averaged over each edge's carriers at 300 K", "program": "The DFT code and BoltzTraP2 26.3.1"}, "notes": ["A carrier's mass is the harmonic mean over directions.", "The distance to the next band is the least at one k-point, among the states within 0.1 eV of the edge.", "The moments are held in their order, which a real crystal may have lost at 300 K. Another order, even of nearly the same energy, can halve or double a heavy mass.", "Values are capped at 50 mₑ. A heavier mass is only rough, and the interpolation's noise can make it far too light.", "These masses can depend strongly on the U, and with the same U two codes differed by a quarter in one of our tests. Real carriers in such a crystal may hop as small polarons, which are left out.", "The remaining notes are on the crystal's structure and ground state.", "In our tests on oxides, the gap in r²SCAN with a U missed measured ones by 0.5 eV on average, and was about as often too wide as too narrow.", "r²SCAN+U can choose the wrong magnetic order, or give one to a crystal that really has none."], "caution": "Some of these results are doubtful; see the notes after them.", "structure": {"cell": {"a": 4.73, "b": 4.745, "c": 5.622, "alpha": 88.69, "beta": 67.62, "gamma": 61.85}, "sites": [["Cr", "1a", 0, 0, 0], ["Sn", "1g", 0, 0.5, 0.5], ["B", "2i", 0.4721, 0.7772, 0.2637], ["O", "2i", 0.1997, 0.0649, 0.2536], ["O", "2i", 0.2283, 0.2331, 0.742], ["O", "2i", 0.45, 0.5008, 0.2734]], "relaxed_in": "r²SCAN+U (U = 1 eV on Cr)", "starting_structure": "a calculated one from the Alexandria database"}, "values": {"electron_mass_mₑ": 0.72, "electron_masses_by_direction_mₑ": {"at 15° from a": 0.58, "at 13° from b": 0.61, "at 5° from the normal to the ab plane": 1.2}, "electron_density_of_states_mass_mₑ": 0.74, "effective_density_of_conduction_states_at_300_K_per_cm3": 1.6e+19, "distance_to_the_next_conduction_band_of_its_spin_eV": 0.6, "hole_mass_mₑ": 28, "hole_masses_by_direction_mₑ": {"at 5° from the normal to the bc plane": 15, "at 13° from c": 39, "at 11° from b": "over 50"}, "hole_density_of_states_mass_mₑ": 16, "effective_density_of_valence_states_at_300_K_per_cm3": 1.7e+21, "distance_to_the_next_valence_band_of_its_spin_eV": 1.01}, "ground_state": {"method": "r²SCAN+U", "program": "dft", "energy_above_hull_meV_per_atom": 82, "magnetic_order": "antiferromagnetic"}, "notes_on_the_results": {"notes": ["Holes: 14.6 mₑ at 5° from the normal to the bc plane, 39.1 at 13° from c and 79 at 11° from b, with a harmonic mean of 28.1. Their density-of-states mass, with all bands and valleys, is 16.5 mₑ. At the edge's own wavevector, the next band of its spin lies 1.16 eV lower. Among the states within 0.1 eV of the edge, that vertical distance falls to about 1.01 eV.", "The gap of these bands, 1.57 eV, is well under HSE06's, 2.83, but HSE06 can overstate the gaps of such compounds, so either may be the nearer.", "The magnetic cell is twice as large as the crystal's primitive cell. That folds the bands, so the next band can be the same one, brought from another wavevector."], "on_the_method": {"known_error": "We have no test on magnets or on bands as narrow as its holes', whose masses depend strongly on the functional and the U, and whose real carriers often hop as small polarons."}}, "run_times": {"this_property": ["r²SCAN+U single point with band energies, 5 runs (20 atoms, 192 k-points, spin-polarised): from 27 s (bands at 263 k-points) to 54 s (bands at 301 k-points) on 16 vCPUs (AMD EPYC), summing to 3.2 min.", "BoltzTraP2, band interpolation and Boltzmann transport (20 atoms, 4 bands, 675 irreducible k-points): 10 s on 4 vCPUs (Intel Xeon).", "Together these used 53 vCPU-minutes."]}}